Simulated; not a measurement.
{"formula": "ZnFe2O4", "space_group": "Fd-3m", "property": "lattice thermal conductivity", "of": {"temperature_K": 600}, "method": {"name": "the phonons' Boltzmann equation with three-phonon, four-phonon and isotope scattering but none by spins, and wave-like tunnelling between branches, on forces from r²SCAN+U", "program": "The DFT code, phono3py 4.13 and FourPhonon 1.3, with our own scripts for the force constants", "known_error": "In our test of r²SCAN near 300 K on 7 crystals with such strongly damped phonons, it was typically a factor of 1.4 from the measured value, and mostly too low. None of those was a metal or a magnet, or held hydrogen."}, "notes": ["The conductivity is a mean over directions, for the perfect lattice as it is at 0 K, whether or not that survives to this temperature.", "The force constants were fitted to the forces in 22 randomly displaced supercells, with Born charges found by perturbation theory with PBEsol+U, on the crystal as relaxed in that, with a U of 3.5 eV on Fe.", "The strongest bonds set the cubic forces' share, which says little of a loosely held atom.", "The carriers' medians are weighted by the heat that each mode carries, and that of the free path needn't be the product of the other two. These medians follow whichever modes still carry the heat, so more scattering can raise them.", "Branches are counted from the lowest at each wavevector.", "The phonons' mesh has 729 wavevectors, and a listed mode's share of the heat is that of all its equivalent wavevectors together. The modes nearest Γ also stand for the longer waves that the mesh misses, so their shares, and those of the lowest frequencies, depend on the mesh.", "Tunnelling between branches is in the conductivity, and is left out of the shares of the heat and of the medians.", "The grains' walls are taken to scatter every phonon.", "The heat capacity and the diffusivity too are the vibrations' alone.", "Wavevectors q are in the reciprocal axes of the conventional cell.", "The remaining notes are on the crystal's structure and ground state.", "In our tests on oxides, the gap in r²SCAN with a U missed measured ones by 0.5 eV on average, and was about as often too wide as too narrow.", "r²SCAN+U can choose the wrong magnetic order, or give one to a crystal that really has none."], "caution": "Some of these results are doubtful; see the notes after them.", "values": {"conductivity_W_per_m_K": 8.7, "isotopically_pure_conductivity_W_per_m_K": 8.8, "conductivity_in_100_nm_grains_W_per_m_K": 5.1, "frequency_below_which_heat_is_carried_in_100_nm_grains_cm-1": {"50%": 89, "90%": 238}, "percent_of_heat_by_the_lowest_three_branches_in_100_nm_grains": 76, "lattice_thermal_diffusivity_mm2_per_s": 2.4, "isochoric_heat_capacity_MJ_per_m3_K": 3.59, "heat_carriers": {"median_free_path_nm": 67, "median_speed_km_per_s": 3.5, "median_lifetime_ps": 19, "percent_of_heat_capacity_that_carries_half_the_heat": 0.4}, "frequency_below_which_heat_is_carried_cm-1": {"50%": 60, "90%": 182}, "percent_of_heat_by_frequency_cm-1": {"0 to 50": 20, "50 to 75": 40, "75 to 100": 16, "100 to 125": 10, "125 to 150": 2, "150 to 175": 1, "175 to 200": 2, "200 to 225": 2, "225 to 250": 2, "over 250": 5}, "percent_of_heat_by_branch": {"1": 26, "2": 34, "3": 26, "4": 0, "5": 1, "6": 1, "7 to 42": 11}, "modes_that_carry_the_most_heat": [{"branch": 3, "at": "q = (1/9, 1/9, 1/9)", "equivalent_wavevectors": 8, "frequency_cm-1": 58, "speed_km_per_s": 7.4, "lifetime_ps": 35, "percent_of_heat": 13.2}, {"branch": 1, "at": "q = (2/9, 0, 0)", "equivalent_wavevectors": 6, "frequency_cm-1": 37, "speed_km_per_s": 4.0, "lifetime_ps": 65, "percent_of_heat": 5.0}, {"branch": 2, "at": "q = (2/9, 0, 0)", "equivalent_wavevectors": 6, "frequency_cm-1": 37, "speed_km_per_s": 4.0, "lifetime_ps": 65, "percent_of_heat": 5.0}, {"branch": 2, "at": "q = (2/9, 2/9, 0)", "equivalent_wavevectors": 12, "frequency_cm-1": 52, "speed_km_per_s": 4.0, "lifetime_ps": 40, "percent_of_heat": 5.0}, {"branch": 2, "at": "q = (1/3, 1/9, 1/9)", "equivalent_wavevectors": 24, "frequency_cm-1": 56, "speed_km_per_s": 3.6, "lifetime_ps": 25, "percent_of_heat": 4.6}, {"branch": 3, "at": "q = (2/9, 0, 0)", "equivalent_wavevectors": 6, "frequency_cm-1": 60, "speed_km_per_s": 6.8, "lifetime_ps": 19, "percent_of_heat": 4.2}, {"branch": 2, "at": "q = (1/9, 1/9, 1/9)", "equivalent_wavevectors": 8, "frequency_cm-1": 27, "speed_km_per_s": 3.4, "lifetime_ps": 51, "percent_of_heat": 4.1}, {"branch": 1, "at": "q = (1/9, 1/9, 1/9)", "equivalent_wavevectors": 8, "frequency_cm-1": 27, "speed_km_per_s": 3.4, "lifetime_ps": 51, "percent_of_heat": 4.1}], "heat_capacity_weighted_anharmonic_linewidth_percent_of_frequency": 4.3, "cubic_forces_at_classical_thermal_displacements_percent_of_harmonic": 24, "four_phonon_percent_of_heat_carrying_phonons_scattering": 12, "tunnelling_percent_of_conductivity": 8}, "structure": {"origin_choice": 2, "cell": {"a": 8.449}, "sites": [["Zn", "8a", 0.125, 0.125, 0.125], ["Fe", "16d", 0.5, 0.5, 0.5], ["O", "32e", 0.26, 0.26, 0.26]], "relaxed_in": "r²SCAN+U (U = 2.5 eV on Fe)", "starting_structure": "a measured one from the Crystallography Open Database"}, "ground_state": {"method": "r²SCAN+U", "program": "dft", "energy_above_hull_meV_per_atom": 0, "magnetic_order": "antiferromagnetic"}, "notes_on_the_results": {"notes": ["The forces are those of the antiferromagnetic state that was calculated, at 0 K. Its spins then have less symmetry than the crystal, so the fit averages the force constants over their domains, and misses the harmonic forces by 3.5%. Heat that the spins carry is left out, and so is their scattering of phonons. That scattering would lower the lattice's part, above all where the spins are disordered. In our test at 300 K, MnF₂, MnO and MnTe, and NiO and Fe₂O₃ with a U, came out at 0.7 to 1.4 times their measured conductivities, but Cr₂O₃ at 3.4 times.", "The conductivity would be 13% higher without four-phonon scattering, and unchanged in the relaxation-time approximation.", "Our own correction for the longest sound waves, which phono3py's mesh samples poorly, gives 16% of the conductivity.", "Tunnelling isn't calculated again for the mean values without four-phonon scattering, with one isotope of each element and in grains, but is held at 0.66 W/(m K).", "By the fitted force constants, the lowest optical mode at Γ is 124 cm⁻¹, with 92% of its kinetic energy on Fe; and the lowest mode of the waves that double the cell, at L, is 92 cm⁻¹, moving the atoms mostly across the wavevector, with 57% of its kinetic energy on Fe, 22% on Zn and 21% on O.", "At 600 K its phonons are strongly damped. Heat then also shifts their frequencies, which is left out, and can change the value by a third or more.", "A separate calculation of its harmonic spectrum, by frozen waves, found no imaginary mode at its own wavevectors."]}, "run_times": {"this_property": ["Drawing of randomly displaced supercells: 1 s on 4 vCPUs (AMD EPYC).", "r²SCAN+U single point, 26 runs (spin-polarised): from 30 s (84 atoms, 2×2×2 k-mesh) to 3.0 min (140 atoms, 12 k-points) on 16 vCPUs (AMD EPYC), summing to 30 min.", "PBEsol+U single point (28 atoms, 36 k-points, spin-polarised): 20 s on 4 vCPUs (AMD EPYC).", "PBEsol+U single point (28 atoms, 150 k-points, spin-polarised): 18 s on 16 vCPUs (AMD EPYC).", "PBEsol+U relaxation (28 atoms, 36 k-points, spin-polarised, 5 steps): 13 s on 16 vCPUs (AMD EPYC).", "PBEsol+U single point with band energies, 2 runs (28 atoms, 150 k-points, spin-polarised): 28 s (bands at 33 k-points) and 44 s (bands at 65 k-points) on 16 vCPUs (AMD EPYC).", "PBEsol+U DFPT permittivity and Born charges with their ground state (28 atoms, 72 k-points, 144-point k-mesh for the field's response in a reduced basis, spin-polarised): 9.9 min on 32 vCPUs (AMD EPYC).", "phono3py and FourPhonon, phonon Boltzmann transport with three-phonon scattering and randomly sampled four-phonon processes, after a fit of force constants to given forces (14 atoms, 729 three-phonon q-points): 1.7 min on 16 vCPUs (AMD EPYC).", "Together these used 14 vCPU-hours."]}}